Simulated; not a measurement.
{"formula": "Li2BeH4", "space_group": "P2_1/c", "property": "refractive index and optical absorption", "method": {"name": "r²SCAN by independent particles, moved to HSE06's gap, without excitons, local fields, phonons or spin–orbit coupling", "program": "dft", "known_error": "In our tests on 54 crystals with direct gaps over 1.2 eV, it missed the refractive index measured below the gap by 3% on average, while Abbe numbers were about a quarter too high, and absorption near the edge was often only half the measured."}, "notes": ["The remaining notes are on the crystal's structure and ground state.", "The gap in r²SCAN is typically 20 to 30% too narrow, by our tests."], "caution": "The crystal's structure or ground state is in some doubt; see the notes after the results.", "values": {"refractive_index_at_long_wavelengths": 1.73, "electronic_permittivity": 3.0, "refractive_index_at_589_nm": 1.77, "refractive_index_at_589_nm_by_polarisation": {"at 21° from a": 1.76, "along b": 1.77, "at 24° from c": 1.78}, "birefringence_at_long_wavelengths": 0.018, "birefringence_at_589_nm": 0.021, "abbe_number": 30, "onset_of_direct_absorption_at_1_per_μm_eV": 6.13, "onset_above_band_gap_eV": 0.48, "onset_of_direct_absorption_at_10_per_μm_eV": 6.39, "direct_absorption_at_589_nm_per_μm": 0, "efficiency_of_an_ideal_solar_cell_0.5_μm_thick_by_direct_absorption_percent": 0.0}, "structure": {"cell": {"a": 6.959, "b": 8.258, "c": 8.187, "beta": 92.92}, "sites": [["Li", "4e", 0.0807, 0.073, 0.2943], ["Li", "4e", 0.1822, 0.0749, 0.9414], ["Li", "4e", 0.3422, 0.0902, 0.5906], ["Li", "4e", 0.379, 0.7151, 0.5888], ["Be", "4e", 0.0158, 0.7068, 0.9349], ["Be", "4e", 0.4663, 0.0696, 0.2001], ["H", "4e", 0.0395, 0.1302, 0.7165], ["H", "4e", 0.0517, 0.6248, 0.4093], ["H", "4e", 0.1509, 0.2032, 0.4703], ["H", "4e", 0.1678, 0.6277, 0.027], ["H", "4e", 0.2824, 0.4954, 0.6504], ["H", "4e", 0.4014, 0.0585, 0.8259], ["H", "4e", 0.4733, 0.0921, 0.374], ["H", "4e", 0.4868, 0.717, 0.3781]], "relaxed_in": "r²SCAN", "starting_structure": "a measured one, of the deuterated compound, from the Crystallography Open Database"}, "ground_state": {"method": "r²SCAN", "program": "dft", "energy_above_hull_meV_per_atom": 0, "magnetic_order": "none"}, "notes_on_the_results": {"notes": ["Every transition is moved up by 0.59 eV, which makes the least direct gap 5.66 eV, as in HSE06. That is also its band gap.", "The transition across r²SCAN's least direct gap, at Γ, is forbidden or nearly so: its Kane energy 2|p|²/m is under 0.01 eV. The first transition at that point whose mean Kane energy is 1 eV or more lies 0.81 eV higher.", "Direct absorption that is under 1 per μm, but can still matter in a thick piece, begins at the least direct gap of 5.66 eV.", "Some polarisation reaches 1 per μm at 6.11 eV, and at 6.23 eV all of them do, a spread of 0.12 eV. The first polarisation lies along b and the last at 3° from a, 90° apart.", "Up to 13 eV, the mean ε₂, smoothed, has a peak of 6.5 at 7.3 eV.", "The onsets share the error of HSE06's gap. In our tests on crystals other than halides to which it gave 4 to 6 eV, HSE06 missed 14 measured band gaps by 0.4 eV on average, nearly always too narrow, and 28 edges of absorption by as much, either way.", "The remaining notes are on the crystal's structure and ground state.", "Learned potentials relaxed some other structures of this formula and put them higher, and DFT didn't calculate them, so one may still be lower."]}, "run_times": {"this_property": ["HSE06 single point with band energies (56 atoms, 12 k-points, bands at 8 k-points): 31 s on 16 vCPUs (AMD EPYC).", "r²SCAN single point with independent-particle optics, 2 runs (56 atoms, 36 k-points): 9 s (1 k-point for the optics, 86 empty bands) and 2.4 min (123 empty bands) on 16 vCPUs (AMD EPYC).", "Together these used 48 vCPU-minutes."]}}